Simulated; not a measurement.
{"formula": "BaCo2(PO4)2", "space_group": "R-3", "property": "orbital make-up of the electronic states", "method": {"name": "r²SCAN+U (U = 2.3 eV on Co), with Löwdin's projections of the states", "program": "our DFT code", "known_error": "In our tests on eleven compounds of Cr to Ni, VASP's U, which acts on other orbitals than our DFT code's, gave the d states 1 to 9 points more of the valence edge, in one made the lowest empty state another band's, and moved the d states' centre up by up to 0.4 eV and the anion's p down by up to 0.6 in the five where those were compared, while another choice of orbitals often changes a share by 10 to 60% of itself."}, "notes": ["Our DFT code projects the states on free atoms' orbitals, made orthogonal by Löwdin's method, and our own script averages over energy, so counts and shares are approximate.", "A shell's centre is the mean energy of the middle 80% of its filled states, over all its element's atoms, and its marks are the means around their 10% and 90% points. Its count includes its share of the bonds, so a formally empty shell has one too.", "What a shell has below the lowest energy that is counted, as in the 2s bands of N, O and F, is left out, so its count can be short.", "Energies are from the valence-band top, and states are counted down to −12 eV, or −17 for Ba 5p. A shell may have gaps between its marks, so its centre is a mean and needn't be a level. Weight in a distant band can pull a mark far out, and the centre too.", "The U lowers the filled states of the shell that it acts on and raises the empty ones, so these figures depend on its size.", "The shares of the highest filled and the lowest empty state are means over any states that are degenerate with them. Those within 0.3 eV can differ, since a flatter band nearby can outweigh that state.", "The rest of the states lies in shells that aren't named, such as most elements' outer s, or in no orbital, as between the atoms. Most metals' empty p shells aren't projected on, so their neighbours' counts and shares take in part of that weight.", "The empty d shell of Ba is projected on for the shares, and not for the counts.", "The d shell of Ba is wide enough to take in part of the neighbours' states, so its weight in the filled states can be too high.", "These states are calculated without spin–orbit coupling, which would split Ba 5p.", "The remaining notes are on the crystal's structure and ground state.", "In our tests on oxides, the gap in r²SCAN with a U missed measured ones by 0.5 eV on average, and was about as often too wide as too narrow.", "r²SCAN+U can choose the wrong magnetic order, or give one to a crystal that really has none."], "caution": "The crystal's structure or ground state is in some doubt; see the notes after the results.", "structure": {"cell": {"a": 4.86, "c": 23.265}, "sites": [["Ba", "3a", 0, 0, 0], ["Co", "6c", 0, 0, 0.1703], ["P", "6c", 0, 0, 0.4256], ["O", "6c", 0, 0, 0.3605], ["O", "18f", 0.0116, 0.309, 0.5526]], "relaxed_in": "r²SCAN+U (U = 2.3 eV on Co)", "starting_structure": "a measured one from the Crystallography Open Database"}, "values": {"filled_shells": {"Ba 5p": {"electrons_per_atom": 6.0, "centre_eV": -11.16, "lower_mark_eV": -11.3, "upper_mark_eV": -10.5}, "Co 3d": {"electrons_per_atom": 7.2, "centre_eV": -2.85, "lower_mark_eV": -5.8, "upper_mark_eV": -0.6}, "P 3p": {"electrons_per_atom": 1.1, "centre_eV": -5.98, "lower_mark_eV": -7.5, "upper_mark_eV": -3.1}, "O 2p": {"electrons_per_atom": 5.1, "centre_eV": -3.78, "lower_mark_eV": -7.4, "upper_mark_eV": -1.3}}, "shares_within_0.3_eV_of_the_valence_band_top_percent": {"Co 3d": 70, "O 2p": 29, "the rest": 1}, "shares_within_0.3_eV_of_the_conduction_band_bottom_percent": {"Co 3d": 92, "O 2p": 5, "P 3p": 1, "the rest": 1}, "shares_of_the_highest_filled_state_percent": {"Co 3d": 70, "O 2p": 30}, "shares_of_the_lowest_empty_state_percent": {"Co 3d": 93, "O 2p": 3, "P 3p": 2, "the rest": 2}, "other_spins_edge_below_the_valence_band_top_eV": 0.35, "other_spins_edge_above_the_conduction_band_bottom_eV": 1.77, "top_and_bottom_have_opposite_spins": false}, "ground_state": {"method": "r²SCAN+U", "program": "our DFT code", "energy_above_hull_meV_per_atom": 0, "magnetic_order": "ferromagnetic", "kind_of_order_is_decided_in_this_method": false}, "notes_on_the_results": {"notes": ["The highest energy at which Ba 5p holds most of the states is −11.05 eV, and the next band begins 1.40 eV above that.", "The remaining notes are on the crystal's structure and ground state.", "The magnetic order is undecided, since the lowest states are too close to rank with confidence.", "The electrons with a U may settle in several states, and this is the lowest that a search found in this cell."]}, "run_times": {"this_property": ["Our DFT code, r²SCAN+U single point with density of states, 2 runs (13 atoms, 6×6×6 k-mesh, 14×14×14 k-mesh for the density of states, spin-polarised): 74 to 76 s each on 16 vCPUs (AMD EPYC).", "Of these, the runs added for the analysis of the shells used 20 vCPU-minutes.", "Of these, the runs added for the analysis of the band edges used 20 vCPU-minutes."]}}